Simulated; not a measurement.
{"formula": "Cs3LaBi2O6", "space_group": "P-3m1", "property": "Bader charges", "method": {"name": "r²SCAN+rVV10, with Bader's analysis of the density", "program": "our DFT code", "known_error": "In our tests on over 100 crystals, our DFT code's and VASP's mean charges of an element differed by 0.01 e in the median, and by about 0.3 e at most, in perchlorates, where our DFT code's match a calculation with all the electrons."}, "notes": ["A Bader charge is not an oxidation state: in a salt it's usually smaller, and in an alloy it also counts how the atoms share the space.", "Our own script averages the atoms' charges, and gives any maximum of the density on a bond between two like atoms of a non-metal or metalloid to those atoms.", "The values leave out spin–orbit coupling.", "The remaining notes are on the crystal's structure and ground state.", "Without spin–orbit coupling, a wide gap in r²SCAN+rVV10 of an oxide of Bi is typically within about 10% of the measured edge of absorption.", "With spin–orbit coupling a gap in r²SCAN+rVV10 is usually too narrow, so it needn't be nearer the real one than the gap without."], "structure": {"cell": {"a": 6.459, "c": 7.799}, "sites": [["Cs", "1a", 0, 0, 0], ["Cs", "2d", "1/3", "2/3", 0.3465], ["La", "1b", 0, 0, 0.5], ["Bi", "2d", "1/3", "2/3", 0.8124], ["O", "6i", 0.1737, 0.8263, 0.6834]], "relaxed_in": "r²SCAN+rVV10", "starting_structure": "a calculated one from the Alexandria database"}, "values": {"mean_charges_e": {"Cs": 0.81, "La": 2.19, "Bi": 1.55, "O": -1.29}, "mean_basin_volumes_Å3": {"Cs": 34.2, "La": 18.5, "Bi": 30.2, "O": 16.7}}, "ground_state": {"method": "r²SCAN+rVV10", "program": "our DFT code", "energy_above_hull_meV_per_atom": 0, "magnetic_order": "none"}, "run_times": {"this_property": ["Our DFT code, r²SCAN+rVV10 single point with Bader charges (12 atoms, 144 k-points): 31 s on 4 vCPUs (Intel Xeon)."]}}